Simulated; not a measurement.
{"formula": "MoMnFe4", "space_group": "F-43m", "property": "orbital make-up of the electronic states", "method": {"name": "r²SCAN, with Löwdin's projections of the states", "program": "our DFT code", "known_error": "In our tests on 61 crystals, our DFT code and VASP agreed within 0.05 eV on a centre and 1 point on a share nine times in ten, but another choice of orbitals often changes a share by 10 to 60% of itself, and typically moves a centre by 0.1 eV, or by 0.3 for an early metal's d and 0.7 for a metal's p."}, "notes": ["Our DFT code projects the states on free atoms' orbitals, made orthogonal by Löwdin's method, and our own script averages over energy, so counts and shares are approximate.", "A shell's centre is the mean energy of the middle 80% of its filled states, over all its element's atoms, and its marks are the means around their 10% and 90% points. Its count includes its share of the bonds, so a formally empty shell has one too.", "Energies are from the Fermi level, and states are counted down to −12 eV, or −17 for Mo 4d. A shell may have gaps between its marks, so its centre is a mean and needn't be a level. Weight in a distant band can pull a mark far out, and the centre too.", "Densities of states are of both spins, and are converged to about 5%, except beside narrow peaks and in dips. Those at the Fermi level are averaged over about 0.1 eV, so beside a steep edge they take in its tail.", "The rest of the states lies in shells that aren't named, such as most elements' outer s, or in no orbital, as between the atoms. Most metals' empty p shells aren't projected on, so their neighbours' counts and shares take in part of that weight.", "The remaining notes are on the crystal's structure and ground state.", "r²SCAN puts the magnetic metals Cr, Fe and Co too low in energy beside many of their compounds, so one that has been made can seem unstable, most of all where that element is among its competing phases.", "r²SCAN can give a metal moments that are too large, or that the real one lacks, and can choose the wrong order."], "structure": {"cell": {"a": 6.744}, "sites": [["Mo", "4a", 0, 0, 0], ["Mn", "4c", 0.25, 0.25, 0.25], ["Fe", "16e", 0.6247, 0.6247, 0.6247]], "relaxed_in": "r²SCAN", "starting_structure": "a calculated one from the Alexandria database"}, "values": {"filled_shells": {"Mo 4d": {"electrons_per_atom": 5.4, "centre_eV": -2.89, "lower_mark_eV": -4.8, "upper_mark_eV": -1.0}, "Mn 3d": {"electrons_per_atom": 5.6, "centre_eV": -2.64, "lower_mark_eV": -4.4, "upper_mark_eV": -1.2}, "Fe 3d": {"electrons_per_atom": 6.8, "centre_eV": -2.68, "lower_mark_eV": -4.7, "upper_mark_eV": -1.0}}, "states_at_the_fermi_level_per_eV_per_atom": 0.67, "mean_states_per_eV_per_atom_in_ranges_from_the_fermi_level": {"−1.5 to 0 eV": 1.01, "−0.3 to 0 eV": 0.58, "0 to 0.3 eV": 0.65, "0 to 1.5 eV": 0.9}, "shares_at_the_fermi_level_percent": {"Fe 3d": 56, "Mo 4d": 23, "Mn 3d": 7, "the rest": 14}, "states_at_the_fermi_level_per_eV_per_atom_of_its_element": {"Mo 4d": 0.93, "Mn 3d": 0.28, "Fe 3d": 0.57}}, "ground_state": {"method": "r²SCAN", "program": "our DFT code", "energy_above_hull_meV_per_atom": 83, "magnetic_order": "ferrimagnetic"}, "notes_on_the_results": {"notes": ["Within 1.5 eV of the Fermi level the density of states, per eV and atom and averaged over about 0.1 eV, is highest (2.28) at the lower end of that range. Within 1.5 eV of the Fermi level it is lowest (0.32) at −0.45 eV."]}, "run_times": {"this_property": ["Our DFT code, r²SCAN single point with density of states (6 atoms, 9×9×9 k-mesh, 17×17×17 k-mesh for the density of states, spin-polarised): 80 s on 4 vCPUs (Intel Xeon)."]}}